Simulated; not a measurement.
{"film": "amorphous ZrSiO₄", "guest": "Pt", "method": "Plane-wave PAW DFT in our DFT code, at Γ, in fixed periodic cells with one added atom of the guest. Many starts were proposed by a learned potential, and r²SCAN found every structure here, with a cutoff of 330 eV, coarse grids and a held total spin. Energies are single points at those structures, with a free spin and the program's search for lower electronic states, in r²SCAN, r²SCAN+rVV10 and PBEsol at 570 eV, and in HSE06 and DD-PBE0 at 510 eV. (The cutoffs are smooth, and the program's warnings quote their upper ends, 10% higher.) Another method may prefer another site, spin or path than r²SCAN's. DD-PBE0 is PBE0 with 1/ε∞ of exact exchange, here 0.3. A full shell with a wide gap was tested for a magnetic state only in r²SCAN. There is no spin–orbit coupling, and no thermal or zero-point term. A cell's highest filled and lowest empty Kohn–Sham levels are given where they lie at the guest, shifted for its images, which can put them outside the gap.", "cells": "The film is modelled by 6 periodic cells, with no surface, which were chosen from 8 for a low energy, a wide gap and few dangling bonds. First the learned potential PET-MAD-S 1.6 quenched them from the melt at a median rate of about 70 K/ps, with springs to keep hot anions from pairing. r²SCAN, in an earlier build of our DFT code, then aged each by keeping whichever of over 100 local disturbances lowered it, and r²SCAN+rVV10 relaxed it to zero stress. This record uses 2 of them.", "check_against_measurements": "We found no measured energy of solution or charge level to check these against. Ten ions' bonds in silica, two silicate glasses and As₂Se₃ were a mean of 3.7% from those in X-ray absorption, and mostly too long, which missed our mark of 3%. The measured ions have compensating charges nearby, which these lack, and six are in a glass of another composition.", "known_errors": "Cells scatter by a median 0.14 eV, and in 10 trials another seed's first search moved the stablest energy by a mean of 0.15 eV (each about 6% of a typical one), and at worst by 0.65 eV. In cells four times as large, 9 energies at charge +1 moved by a mean of 0.02 eV (about 1%), 16 at +2 by 0.10 eV (2%), and 10 at higher charges by 0.25 eV (5%), and at worst by 0.53 eV. About a tenth of charged sites have a potential that is centred away from the guest, and can be further off. VASP's r²SCAN, at the same structures, differed from 21 energies of solution by a mean of 0.04 eV (1.5%). A search twice as hard found a site over 0.1 eV lower for 16 of 81 charges, and ended that much higher for 3. Real films have rarer and deeper sites, and other defects, than a few small cells do, and their density may differ.", "film_alone": {"atoms_in_a_cell": {"O": 72, "Si": 18, "Zr": 18}, "density_g_per_cm3": 3.84, "r²SCAN_permittivity_at_Γ_as_a_median_of_three_cells": {"static": 10.43, "optical": 3.29}, "gap_at_Γ_eV": {"r²SCAN": 4.34, "r²SCAN+rVV10": 4.32, "PBEsol": 3.81, "HSE06": 5.51, "DD-PBE0": 6.78}}, "definitions": "An energy of solution is that of moving one atom from its own crystal (fcc Pt, relaxed in each semilocal method on a dense mesh), or from the vacuum, to the lowest site found in a cell. Any electrons go to or from the middle of that method's gap. A real contact sets another Fermi level, and each eV higher adds the charge × 1 eV, so a negative energy needn't mean that the metal dissolves. A charge is the whole cell's, and needn't be the guest's oxidation state. Its images are corrected by Kumagai and Oba's scheme. Charges from −1 to +4 were tried. A learned potential relaxed over 100 starts in a cell, in its voids and its bonds, and at each charge r²SCAN relaxed the lowest few and some others. In cell 1 r²SCAN also started from low sites found there for Ta, Mo and Ir. In cell 2 r²SCAN also started from low sites found there for Au, Ti and Zn. The guest replaces no atom, so a slow reaction with the film could end lower. A charge has values only if r²SCAN leaves no loose electron, hole or spin in the film in at least half of the cells, though the film's own bonds may take up or give a pair of electrons. A level under 0 or over the gap lies in a band. Two of the film's atoms count as bonded up to 0.33 Å over their covalent radii's sum, unless both are Si, Ge, B or P and they share two or more N, O or C neighbours. A bond is listed as broken or made only if their distance also changes by over 0.5 Å, and a metal's contacts with metals, Si or Ge aren't listed.", "stablest_charge_at_mid-gap": {"r²SCAN": "0", "r²SCAN+rVV10": "0", "PBEsol": "0", "HSE06": "+2", "DD-PBE0": "+2"}, "its_mean_energy_of_solution_eV": {"from_its_crystal": {"r²SCAN": 2.17, "r²SCAN+rVV10": 2.1, "PBEsol": 2.32}, "from_the_free_atom": {"r²SCAN": -3.5, "r²SCAN+rVV10": -4.01, "PBEsol": -4.1, "HSE06": -2.83, "DD-PBE0": -2.9}}, "references'_moments_μB": {"the_free_atom": 2.0}, "mean_charge_levels_over_the_valence_edge_eV": {"r²SCAN": {"+4/+2": 0.44, "+2/0": 1.99, "0/−1": 3.86}, "r²SCAN+rVV10": {"+4/+2": 0.44, "+2/0": 1.97, "0/−1": 3.87}, "PBEsol": {"+4/+2": 0.27, "+2/0": 1.73, "0/−1": 3.69}, "HSE06": {"+4/+2": 1.08, "+2/0": 2.86, "0/−1": 4.77}, "DD-PBE0": {"+4/+2": 1.72, "+2/0": 3.58, "0/−1": 5.49}}, "methods_agree_on": {"the_stablest_charge": false, "the_sign_from_its_crystal": true, "the_sign_from_the_free_atom": true}, "by_charge": {"−1": {"mean_from_its_crystal_eV": {"r²SCAN": 3.86, "r²SCAN+rVV10": 3.8, "PBEsol": 4.11}, "mean_from_the_free_atom_eV": {"r²SCAN": -1.8, "r²SCAN+rVV10": -2.31, "PBEsol": -2.31, "HSE06": -0.6, "DD-PBE0": -0.42}, "r²SCAN_lowest_sites": {"cell 1": {"from_its_crystal_eV": 3.65, "charge_correction_in_that_eV": 0.14, "film's_bonds_changed": {"broken": {"Zr–O": 2, "Si–O": 1}, "made": {"Zr–O": 3}}, "neighbours_Å": "Si 2.20, O 2.24, O 2.40, Si 2.66", "guest's_Bader_charge_e": -0.64, "cell's_moment_μB": 1.0, "guest's_Hirshfeld_moment_μB": 0.67, "highest_filled_level": {"over_the_film's_valence_edge_eV": 2.24, "share_on_the_guest": 0.52}, "lowest_empty_level": {"over_the_film's_valence_edge_eV": 3.74, "share_on_the_guest": 0.6}, "atoms_within_3.6_Å_of_the_guest_xyz": "Si -1.00 1.27 1.48; O 1.22 1.59 -1.01; O 2.03 -0.89 -0.90; Si 1.73 -1.98 0.37; O 0.26 -2.65 0.52; O -0.08 2.68 1.46; O -2.27 1.58 -1.34; Zr 3.01 0.77 0.10; O 2.44 -1.32 1.65; O -2.71 -1.43 -1.07; O -0.68 -1.43 -2.86; Si 0.61 2.06 -2.46; O -2.55 1.73 1.21; O -0.88 0.92 3.07; O -0.61 1.37 -3.25"}, "cell 2": {"from_its_crystal_eV": 4.08, "charge_correction_in_that_eV": 0.19, "film's_bonds_changed": "none", "neighbours_Å": "O 2.17, Zr 2.79, Zr 2.91", "guest's_Bader_charge_e": -0.56, "cell's_moment_μB": 1.0, "guest's_Hirshfeld_moment_μB": 0.66, "highest_filled_level": {"over_the_film's_valence_edge_eV": 2.57, "share_on_the_guest": 0.54}, "lowest_empty_level": {"over_the_film's_valence_edge_eV": 4.2, "share_on_the_guest": 0.58}, "atoms_within_3.6_Å_of_the_guest_xyz": "O -1.10 0.12 -1.87; O 2.28 -1.31 0.47; Zr 2.68 0.63 -0.50; Zr 0.98 -2.63 -0.77; Zr -2.38 1.50 -1.06; Si 2.01 -1.36 2.07; Si -0.95 -1.10 -2.94; O 0.31 -2.03 -2.56; O 1.61 -0.06 2.94; O 0.79 -2.42 2.24; O 2.12 2.19 -1.57; O -0.52 2.92 -1.79; O -1.95 2.96 0.24; O 2.95 1.62 1.18"}}}, "0": {"mean_from_its_crystal_eV": {"r²SCAN": 2.17, "r²SCAN+rVV10": 2.1, "PBEsol": 2.32}, "mean_from_the_free_atom_eV": {"r²SCAN": -3.5, "r²SCAN+rVV10": -4.01, "PBEsol": -4.1, "HSE06": -2.61, "DD-PBE0": -2.52}, "r²SCAN_lowest_sites": {"cell 1": {"from_its_crystal_eV": 1.91, "film's_bonds_changed": {"broken": {"Zr–O": 2}, "made": {"Zr–O": 3}}, "neighbours_Å": "O 2.00, O 2.01, Zr 2.57", "guest's_Bader_charge_e": -0.0, "cell's_moment_μB": 0, "highest_filled_level": {"over_the_film's_valence_edge_eV": 1.8, "share_on_the_guest": 0.66}, "atoms_within_3.6_Å_of_the_guest_xyz": "O 0.07 1.42 1.41; O -0.08 -1.64 -1.17; Zr -0.25 -2.45 0.75; Zr -1.18 0.23 2.67; O -0.19 1.62 -2.48; O -2.35 1.53 -0.98; O 0.23 -1.53 2.56; O 2.31 0.11 2.21; O -2.84 0.77 1.50; Zr -2.00 0.30 -2.85; O -2.84 -1.16 -1.76; Zr -1.03 3.14 -1.27"}, "cell 2": {"film's_bonds_changed": "none", "neighbours_Å": "O 2.00, O 2.01, Zr 2.68", "guest's_Bader_charge_e": -0.03, "cell's_moment_μB": 0, "highest_filled_level": {"over_the_film's_valence_edge_eV": 1.01, "share_on_the_guest": 0.68}, "atoms_within_3.6_Å_of_the_guest_xyz": "O -0.27 -1.39 -1.41; O 0.49 1.20 1.53; Zr 2.46 0.89 0.58; Zr 1.15 -0.41 -2.56; Si -0.54 -2.81 -0.66; O -0.93 -1.57 2.31; O 2.46 0.73 -1.61; O -2.91 -0.30 0.89; O -2.53 1.24 -1.28; Zr 0.41 -0.29 3.13; O 2.27 -0.62 2.15; Si -2.28 -1.67 1.50; Si -2.96 1.21 0.30; Zr -0.36 3.01 1.16; O -2.09 2.17 1.26; O -1.96 -2.62 0.14; O -0.59 0.73 -3.16; O 1.56 2.90 0.10; O 0.66 -3.31 0.26"}}}, "+1": {"mean_from_its_crystal_eV": {"r²SCAN": 2.5, "r²SCAN+rVV10": 2.44, "PBEsol": 2.72}, "mean_from_the_free_atom_eV": {"r²SCAN": -3.17, "r²SCAN+rVV10": -3.67, "PBEsol": -3.69, "HSE06": -2.58, "DD-PBE0": -2.6}, "r²SCAN_lowest_sites": {"cell 1": {"from_its_crystal_eV": 2.44, "charge_correction_in_that_eV": 0.11, "film's_bonds_changed": "none", "neighbours_Å": "O 1.90, O 1.93", "guest's_Bader_charge_e": 0.39, "cell's_moment_μB": 1.0, "guest's_Hirshfeld_moment_μB": 0.64, "highest_filled_level": {"over_the_film's_valence_edge_eV": 0.49, "share_on_the_guest": 0.59}, "lowest_empty_level": {"over_the_film's_valence_edge_eV": 1.58, "share_on_the_guest": 0.6}}, "cell 2": {"from_its_crystal_eV": 2.56, "charge_correction_in_that_eV": 0.12, "film's_bonds_changed": "none", "neighbours_Å": "O 2.02, O 2.06, O 2.30", "guest's_Bader_charge_e": 0.38, "cell's_moment_μB": 1.0, "guest's_Hirshfeld_moment_μB": 0.66, "highest_filled_level": {"over_the_film's_valence_edge_eV": 0.94, "share_on_the_guest": 0.52}, "lowest_empty_level": {"over_the_film's_valence_edge_eV": 2.5, "share_on_the_guest": 0.61}, "atoms_within_3.6_Å_of_the_guest_xyz": "O 1.56 1.28 -0.18; O -1.63 -1.26 0.06; O 0.11 1.35 1.86; Zr 2.09 0.51 1.80; O -2.27 0.78 -1.46; O 0.48 0.17 -2.92; Si -2.76 -0.65 -0.96; O 1.99 -1.58 -1.67; Zr 0.30 3.00 0.38; Zr -0.69 -2.81 1.05; O 0.11 2.68 -1.71; O 3.31 -0.64 0.46; Zr -1.08 1.56 -2.84; Si 1.01 -1.37 -3.00; O -0.63 -1.93 2.80"}}}, "+2": {"mean_from_its_crystal_eV": {"r²SCAN": 2.52, "r²SCAN+rVV10": 2.47, "PBEsol": 2.67}, "mean_from_the_free_atom_eV": {"r²SCAN": -3.14, "r²SCAN+rVV10": -3.64, "PBEsol": -3.74, "HSE06": -2.83, "DD-PBE0": -2.9}, "r²SCAN_lowest_sites": {"cell 1": {"from_its_crystal_eV": 2.34, "charge_correction_in_that_eV": 0.47, "film's_bonds_changed": {"broken": {"Zr–O": 2}, "made": {"Zr–O": 4}}, "neighbours_Å": "O 2.01, O 2.01, O 2.05, O 2.09", "guest's_Bader_charge_e": 0.87, "cell's_moment_μB": 0, "highest_filled_level": {"over_the_film's_valence_edge_eV": 0.38, "share_on_the_guest": 0.57}, "lowest_empty_level": {"over_the_film's_valence_edge_eV": 3.06, "share_on_the_guest": 0.46}, "atoms_within_3.6_Å_of_the_guest_xyz": "O -0.53 1.70 0.92; O 0.67 1.35 -1.33; O -1.13 -1.54 0.77; O 0.78 -1.79 -0.76; Si -0.52 -2.66 -0.24; Zr 1.42 2.35 0.61; Si -0.05 0.78 -2.73; O -1.56 0.26 -2.58; O -3.24 0.52 0.74; O 3.01 0.99 1.16; O 0.81 -0.42 -3.41"}, "cell 2": {"from_its_crystal_eV": 2.71, "charge_correction_in_that_eV": 0.52, "film's_bonds_changed": "none", "neighbours_Å": "O 2.03, O 2.10, O 2.11, O 2.16", "guest's_Bader_charge_e": 0.94, "cell's_moment_μB": 0, "highest_filled_level": {"over_the_film's_valence_edge_eV": 0.14, "share_on_the_guest": 0.6}, "lowest_empty_level": {"over_the_film's_valence_edge_eV": 2.68, "share_on_the_guest": 0.49}, "atoms_within_3.6_Å_of_the_guest_xyz": "O -0.70 1.30 1.39; O -1.48 0.68 -1.33; O 1.41 -0.17 1.56; O 0.68 -1.47 -1.43; Si -0.10 2.79 1.01; Si 1.91 -0.75 -2.24; Zr -0.04 -0.38 3.03; O -0.22 3.06 -0.55; O -0.47 -2.19 2.41; O 2.89 1.63 -0.20; O 1.32 0.51 -3.01; Zr -2.67 -0.71 -2.14"}}}, "+3": {"mean_from_its_crystal_eV": {"r²SCAN": 4.37, "r²SCAN+rVV10": 4.31, "PBEsol": 4.49}, "mean_from_the_free_atom_eV": {"r²SCAN": -1.3, "r²SCAN+rVV10": -1.8, "PBEsol": -1.92, "HSE06": -0.91, "DD-PBE0": -0.96}, "r²SCAN_lowest_sites": {"cell 1": {"from_its_crystal_eV": 4.2, "charge_correction_in_that_eV": 1.33, "film's_bonds_changed": {"broken": {"Zr–O": 4}, "made": {"Zr–O": 4}}, "neighbours_Å": "O 1.89, O 2.00, O 2.05, O 2.06", "guest's_Bader_charge_e": 1.11, "cell's_moment_μB": 1.0, "guest's_Hirshfeld_moment_μB": 0.45, "highest_filled_level": {"over_the_film's_valence_edge_eV": -0.75, "share_on_the_guest": 0.44}, "lowest_empty_level": {"over_the_film's_valence_edge_eV": 0.49, "share_on_the_guest": 0.43}}, "cell 2": {"from_its_crystal_eV": 4.54, "charge_correction_in_that_eV": 1.17, "film's_bonds_changed": {"broken": {"Zr–O": 1}}, "neighbours_Å": "O 1.93, O 2.05, O 2.06, O 2.10", "guest's_Bader_charge_e": 1.21, "cell's_moment_μB": 1.0, "guest's_Hirshfeld_moment_μB": 0.47, "highest_filled_level": {"over_the_film's_valence_edge_eV": -0.4, "share_on_the_guest": 0.48}, "lowest_empty_level": {"over_the_film's_valence_edge_eV": 0.32, "share_on_the_guest": 0.45}, "atoms_within_3.6_Å_of_the_guest_xyz": "O 1.29 -0.23 1.41; O -0.68 1.32 1.41; O -1.41 0.68 -1.34; O 0.70 -1.40 -1.40; Si -0.08 2.82 1.02; Si 1.95 -0.70 -2.22; O -0.17 3.05 -0.55; Zr -0.04 -0.31 3.14; O -0.45 -2.10 2.45; O 2.91 1.63 -0.13; O 1.36 0.55 -3.02; Zr -2.64 -0.68 -2.18"}}}, "+4": {"mean_from_its_crystal_eV": {"r²SCAN": 5.98, "r²SCAN+rVV10": 5.92, "PBEsol": 5.94}, "mean_from_the_free_atom_eV": {"r²SCAN": 0.31, "r²SCAN+rVV10": -0.19, "PBEsol": -0.47, "HSE06": 0.51, "DD-PBE0": 0.45}, "r²SCAN_lowest_sites": {"cell 1": {"from_its_crystal_eV": 5.09, "charge_correction_in_that_eV": 1.6, "film's_bonds_changed": {"broken": {"Zr–O": 12, "Si–O": 1}, "made": {"Si–O": 2, "Zr–O": 10}}, "neighbours_Å": "O 1.96, O 1.99, O 1.99, O 2.01, O 2.08, O 2.11", "guest's_Bader_charge_e": 1.71, "cell's_moment_μB": 0, "highest_filled_level": {"over_the_film's_valence_edge_eV": -0.39, "share_on_the_guest": 0.31}, "lowest_empty_level": {"over_the_film's_valence_edge_eV": 2.32, "share_on_the_guest": 0.45}, "atoms_within_3.6_Å_of_the_guest_xyz": "O -1.83 0.02 -0.71; O 0.89 -1.12 -1.38; O 0.09 1.70 -1.03; O -0.06 -1.64 1.15; O -1.08 1.14 1.36; O 1.74 -0.08 1.18; Si 1.13 -1.09 2.34; Zr -1.99 2.33 -0.35; Si -0.73 1.12 2.96; Si 0.35 -2.36 -2.28; O 0.01 -0.33 3.36; O 2.29 2.70 0.40"}, "cell 2": {"from_its_crystal_eV": 6.87, "charge_correction_in_that_eV": 2.07, "film's_bonds_changed": {"broken": {"Zr–O": 2}, "made": {"Zr–O": 1}}, "neighbours_Å": "O 1.84, O 1.89, O 2.06, O 2.07", "guest's_Bader_charge_e": 1.48, "cell's_moment_μB": 2.0, "guest's_Hirshfeld_moment_μB": 0.86, "lowest_empty_level": {"over_the_film's_valence_edge_eV": -0.25, "share_on_the_guest": 0.42}, "atoms_within_3.6_Å_of_the_guest_xyz": "O 1.23 -0.23 1.35; O -1.39 0.47 -1.19; O 0.73 -1.32 -1.40; O -0.71 1.33 1.42; Si 1.91 -0.56 -2.30; Si -0.21 2.87 1.02; O -0.43 3.05 -0.54; O -0.55 -1.96 2.45; O 2.82 1.68 -0.09; Zr -0.21 -0.21 3.27; O 1.19 0.67 -3.02; Zr -2.76 -0.67 -2.18"}}}}, "run_times": ["the guest's starting places, by geometry alone, 2 runs: 5 s each on 4 vCPUs (AMD EPYC 9755).", "relaxations with a learned potential, and not DFT, 24 runs (109 atoms): 4 to 17 s each on one shared H100.", "relaxations at each charge, in r²SCAN at the searches' cutoff, in our DFT code, 2 runs (109 atoms): 246 to 264 s each on one H100.", "relaxations at each charge, in r²SCAN at the searches' cutoff, in our DFT code, 13 runs (109 atoms): 388 to 1,583 s each on 4 vCPUs (AMD EPYC 9755).", "relaxations of the film with the guest taken out, in r²SCAN at the searches' cutoff, in our DFT code, 3 runs (108 atoms): 216 to 693 s each on 4 vCPUs (AMD EPYC 9755).", "single points in r²SCAN, with the search for lower states, in our DFT code, 2 runs (108 atoms): 94 to 284 s each on 8 vCPUs (AMD EPYC 9755).", "single points in r²SCAN, then r²SCAN+rVV10, then PBEsol, with the search for lower states, in our DFT code, 14 runs (108 to 109 atoms): 109 to 485 s each on 8 vCPUs (AMD EPYC, AMD EPYC 9755).", "single points in HSE06, then DD-PBE0, with the search for lower states, in our DFT code, 2 runs (108 atoms): 16 to 18 s each on one H200.", "single points in HSE06, then DD-PBE0, with the search for lower states, in our DFT code, 12 runs (109 atoms): 27 to 72 s each on one H100.", "the free atom in r²SCAN, in our DFT code (1 atoms): 597 s on 8 vCPUs (Intel Xeon).", "the free atom in r²SCAN+rVV10, in our DFT code (1 atoms): 1,055 s on 8 vCPUs (Intel Xeon).", "the free atom in PBEsol, in our DFT code (1 atoms): 42 s on 8 vCPUs (AMD EPYC).", "the free atom in HSE06, in our DFT code (1 atoms): 280 s on 8 vCPUs (Intel Xeon).", "the free atom in DD-PBE0, in our DFT code (1 atoms): 137 s on 8 vCPUs (Intel Xeon).", "the guest's own crystal, relaxed in r²SCAN, in our DFT code (1 atoms): 18 s on 8 vCPUs (Intel Xeon).", "the guest's own crystal, relaxed in r²SCAN+rVV10, in our DFT code (1 atoms): 19 s on 8 vCPUs (Intel Xeon).", "the guest's own crystal, relaxed in PBEsol, in our DFT code (1 atoms): 13 s on 8 vCPUs (Intel Xeon)."]}